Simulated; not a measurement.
{"formula": "Sr2Ti6O11N2", "space_group": "Cm", "property": "band gap", "method": {"name": "HSE06, without phonons or spin–orbit coupling, but for the values that name the coupling", "program": "dft", "known_error": "In our tests on 25 oxides of early transition metals to which it gave 2 to 4 eV, HSE06 missed the measured gap, mostly an edge of absorption, by 0.4 eV on average, and was usually too wide."}, "notes": ["Coordinates of k are in the reciprocal axes of the conventional cell."], "caution": "The crystal's structure or ground state is in some doubt; see the notes after the results.", "structure": {"cell": {"a": 15.051, "b": 3.821, "c": 9.236, "beta": 98.98}, "sites": [["Sr", "2a", 0, 0, 0], ["Sr", "2a", 0.0978, 0, 0.5327], ["Ti", "2a", 0.3113, 0, 0.0125], ["Ti", "2a", 0.3771, 0, 0.3448], ["Ti", "2a", 0.4307, 0, 0.6711], ["Ti", "2a", 0.6646, 0, 0.8634], ["Ti", "2a", 0.7094, 0, 0.2189], ["Ti", "2a", 0.7853, 0, 0.5352], ["O", "2a", 0.1816, 0, 0.894], ["O", "2a", 0.2415, 0, 0.2054], ["O", "2a", 0.2988, 0, 0.5475], ["O", "2a", 0.3793, 0, 0.8766], ["O", "2a", 0.4158, 0, 0.1619], ["O", "2a", 0.5414, 0, 0.7978], ["O", "2a", 0.6109, 0, 0.0771], ["O", "2a", 0.6673, 0, 0.3951], ["O", "2a", 0.6959, 0, 0.6821], ["O", "2a", 0.7819, 0, 0.0191], ["O", "2a", 0.9015, 0, 0.6734], ["N", "2a", 0.4759, 0, 0.4955], ["N", "2a", 0.8376, 0, 0.3599]], "relaxed_in": "r²SCAN", "starting_structure": "a calculated one from the Alexandria database"}, "values": {"band_gap_eV": 3.17, "gap_type": "indirect", "valence_top_at": "zone-boundary point k = (0.5, 0.5, 0)", "conduction_bottom_at": "Γ", "least_direct_gap_eV": 3.44, "least_direct_gap_at": "Γ", "band_gap_with_spin_orbit_eV": 3.16}, "ground_state": {"method": "r²SCAN", "program": "dft", "energy_above_hull_meV_per_atom": 54, "band_gap_eV": 2.24, "magnetic_order": "none"}, "notes_on_the_results": {"notes": ["The gap with spin–orbit coupling is HSE06's, less the 0.01 eV that the coupling takes from the gap in r²SCAN on this structure.", "The remaining notes are on the crystal's structure and ground state.", "Another structure of this formula, one from the Materials Project in space group Cm too but with its atoms arranged differently, lies 16 meV per atom below the crystal."]}, "run_times": {"this_property": ["HSE06 single point with band energies (21 atoms, 36 k-points, bands at 4 k-points): 29 s on 16 vCPUs (AMD EPYC).", "r²SCAN+SOC single point with band energies (21 atoms, 36 k-points, with a search for the band edges over many further k-points): 79 s on 16 vCPUs (AMD EPYC).", "Together these used 29 vCPU-minutes.", "Of these, the runs added for a study of the band edges with spin–orbit coupling (methods run: r²SCAN+SOC) used 21 vCPU-minutes.", "A calculation may also rest on runs that weren't added for it."]}}